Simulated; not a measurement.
{"formula": "CsNi(CO3)2", "space_group": "C2/c", "property": "relaxed structure and formation energy", "method": {"name": "r²SCAN+U (U = 2.4 eV on Ni)", "program": "dft", "known_error": "On oxides and halides with a U in our tests, it missed measured formation enthalpies by 0.03 eV per atom and volumes by 1% on average. Its competing phases and elements may have used any of our builds. Put on one zero, their energies agreed within 0.13 meV per atom in nine of ten, but about one magnetic run in fifty ended in another state."}, "notes": ["A learned potential took the relaxation's first steps, and DFT finished it. No distortion of lower symmetry was looked for, except any that an order of spins or orbitals brings, so the crystal may be unstable against one.", "The hull is built from a list of measured and predicted phases of these elements, in the same method. Most of those were relaxed by a learned potential and then loosely by DFT, which in a few left the potential's cell as it was.", "The energies of the metals with a U, and of O₂, F₂ and Cl₂, each have a shift that is fitted to measured formation enthalpies.", "The states at the Fermi level are averaged over about 0.1 eV.", "A label such as O1 counts that element's sites, in the structure's order.", "The formation energy is relative to bcc Cs, Ni's fitted energy, graphite and O₂'s fitted energy.", "Our list of phases has no other structure of this formula, so none was compared.", "r²SCAN+U can choose the wrong magnetic order, or give one to a crystal that really has none."], "caution": "Some of these results are doubtful; see the notes after them.", "values": {"formation_energy_eV_per_atom": -1.475, "energy_above_hull_meV_per_atom": 105, "band_gap_eV": 0.0, "states_at_fermi_level_per_eV_per_atom": 0.33, "unenhanced_sommerfeld_coefficient_mJ_per_K2_per_mol_of_atoms": 0.79, "density_g_per_cm3": 3.81, "volume_Å3_per_atom": 13.58, "magnetic_order": "ferromagnetic", "kind_of_order_is_decided_in_this_method": false, "net_moment_μB_per_formula_unit": 1.0, "dimensions_of_bonding": 3, "is_polar": false, "nearest_neighbours_Å": {"C–O": 1.27, "Ni–O": 1.98, "Cs–O": 2.95}, "neighbours": {"Cs": "12 O at 2.95 to 3.51 Å and 4 C (2 at 3.20 and 2 at 3.23 Å) [2 more C at 3.86 Å]", "Ni": "6 O (2 at 1.98, 2 at 2.05 and 2 at 2.16 Å) [NiO₆ octahedron, angles 81 to 97°]", "C": "3 O (1 at 1.27, 1 at 1.28 and 1 at 1.29 Å) and 2 Cs at 3.20 and 3.23 Å", "O1": "1 C at 1.27 Å, 1 Ni at 1.98 Å (C–O–Ni 136°) and 1 Cs at 2.95 Å", "O2": "1 C at 1.28 Å, 1 Ni at 2.16 Å (C–O–Ni 154°) and 3 Cs (1 at 3.02, 1 at 3.42 and 1 at 3.51 Å)", "O3": "1 C at 1.29 Å, 1 Ni at 2.05 Å (C–O–Ni 131°) and 2 Cs at 3.06 and 3.43 Å"}, "lowest_mixture_of_other_formulas": [{"formula": "NiCO3", "space_group": "R-3c", "share_of_atoms": 0.5, "formation_energy_eV_per_atom": -1.506, "structure_is_from": "the Materials Project"}, {"formula": "Cs2C2O5", "space_group": "P2_1", "share_of_atoms": 0.45, "formation_energy_eV_per_atom": -1.837, "structure_is_from": "our own calculations"}, {"formula": "O2", "share_of_atoms": 0.05}], "energy_above_that_mixture_meV_per_atom": 105}, "structure": {"cell": {"a": 8.674, "b": 9.254, "c": 7.507, "beta": 115.62}, "sites": [["Cs", "4e", 0, 0.1084, 0.25], ["Ni", "4e", 0, 0.6445, 0.25], ["C", "8f", 0.1964, 0.389, 0.1924], ["O", "8f", 0.0653, 0.3521, 0.0375], ["O", "8f", 0.1624, 0.1796, 0.7449], ["O", "8f", 0.1885, 0.4951, 0.2987]], "relaxed_in": "r²SCAN+U (U = 2.4 eV on Ni)", "before_relaxation": {"source": "a calculated one from the Alexandria database", "space_group": "C2/c", "cell": {"a": 8.858, "b": 9.569, "c": 7.482, "beta": 113.72}, "sites": [["Cs", "4e", 0, 0.1054, 0.25], ["Ni", "4e", 0, 0.6463, 0.25], ["C", "8f", 0.2003, 0.3875, 0.1929], ["O", "8f", 0.0783, 0.3406, 0.0409], ["O", "8f", 0.1629, 0.1808, 0.7367], ["O", "8f", 0.1849, 0.4989, 0.2806]]}}, "notes_on_the_results": {"notes": ["Through its 6 O, Ni shares corners with 6 C. Through its 3 O, C shares corners with 3 Ni. That count leaves out Cs.", "The magnetic order is undecided, since the lowest states are too close to rank with confidence.", "Occupations of the d shells' natural orbitals, out of 1 for each spin, with U = 2.4 eV on Ni: Ni, majority 1.00 × 2, 0.99, 0.97, 0.96 and minority 1.00 × 3, 0.13, 0.11.", "The electrons with a U may settle in several states, and this is the lowest that a search found in this cell.", "The crystal comes out as a metal with its U, which suits insulators: a U favours moments, and an order of charges or orbitals that would open a gap can be missed."]}, "run_times": {"relaxation_and_ground_state": ["The learned potential PET-OMat, first guess at the structure, which DFT may not use (20 atoms): 7 s on 4 vCPUs (AMD EPYC).", "r²SCAN+U single point, 4 runs (20 atoms, spin-polarised): from 7 s (3×3×3 k-mesh, light settings) to 36 s (36 k-points) on 4 vCPUs, summing to 78 s.", "r²SCAN+U single point, 19 runs: from 3 s (20 atoms, 120 k-points, light settings) to 72 s (40 atoms, 180 k-points, spin-polarised) on 16 vCPUs, summing to 7.6 min.", "r²SCAN+U search for the lowest filling of the orbitals, 3 runs (spin-polarised, light settings): from 17 s (20 atoms, 12 k-points) to 5.1 min (40 atoms, 6 k-points) on 4 vCPUs, summing to 7.1 min.", "r²SCAN+U relaxation, 5 runs: from 22 s (20 atoms, 160 k-points, 9 steps) to 89 s (40 atoms, 90 k-points, spin-polarised, 7 steps) on 16 vCPUs, summing to 4.8 min.", "r²SCAN+U single point with band energies, 2 runs (20 atoms, 360 k-points, spin-polarised): 50 s (bands at 35 k-points) and 91 s (bands at 259 k-points) on 16 vCPUs (Intel Xeon).", "Together these used 4.5 vCPU-hours."]}}